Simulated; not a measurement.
{"material": "amorphous Tm₀.₇Al₀.₃O₀.₉₁N₀.₃₉ on GaN", "family": "amorphous insulators on GaN and silicon carbide", "design": {"channel": "GaN", "host": "Tm", "guest": "Al", "share": 0.3, "nitrogen": 0.3}, "what": "one periodic stack of amorphous Tm₀.₇Al₀.₃O₀.₉₁N₀.₃₉ and GaN(0001), with two interfaces", "formula": "Al15Ga120Tm35H18N142O51", "method": "Quenched from the melt with the learned potential PET-MAD, and partly relaxed in r²SCAN (our DFT code) with the channel's inner planes held. The barriers use this stack's line-up, HSE06 edges for the channel, and dielectric-dependent PBE0 edges for the vibrating glass. The channel is two mirrored halves, whose backs are capped with hydrogen and face each other across a gap.", "check_against_measurements": {"summary": "Barriers for holes were compared with 18 photoemission values from three groups, mostly of simple oxides on GaN. A change of insulator within one group's values was 0.63 eV off, against 1.03 eV for predicting no change, but among the metal oxides alone it was hardly better than predicting no change. Barriers for electrons failed the same check (1.6 eV off, no better than no change), and oxynitrides, the interface's own dipole and the other properties are unchecked.", "properties": {"barrier for holes": {"bar": "missed, with an error in a change of 0.63 eV, where 0.5 was allowed and predicting no change gives 1.03", "least_change_taken_as_resolved": "0.65 eV"}}, "failed": {"barrier for electrons": "an error in a change of 1.63 eV, against a bar of 0.50 and 1.60 for predicting no change"}}, "known_limit": "Against 12 measured cases on GaN and SiC, ten of this method's conduction edges were within about 0.8 eV, as often high as low. MgO's was about 3 eV too low, and that of an oxide of Al and Ti 1.5 eV too high. So a change in the barrier for electrons between insulators was no better than predicting none. Where our DFT code holds a lanthanide's 4f shell in the core, it uses pslibrary's PAW files with an added f projector. That projector was set by agreement with VASP, so a repeat in VASP isn't wholly independent.", "caveats": ["The learned potential treated Tm as Lu. DFT has Tm with its 4f shell in the core, so the edges leave out any 4f levels.", "By our own rule, a cell is partly crystallised if its cations' strongest Bragg peak is over half a perfect crystal's. Glassy ones have 0.15 to 0.4 of it, and some lie between.", "The hybrid's gaps of these glasses can miss those of real films by about 2 eV either way. Silica's is 9.9 eV against a measured 8.9 (Afanas'ev and Stesmans, 2000), and MgO's barriers on GaN are 2.3 eV for holes and 0.1 for electrons, against a measured 1.2 and 2.8 (Supardan and colleagues, 2019)."], "quench_ps": 13.8, "partly_crystallised": false, "strongest_bragg_peak_of_the_cations": 0.245, "barriers_ev": {"electrons": 1.588, "holes": -0.541}, "r2scan_gap_at_one_k_point_ev": 1.044, "largest_force_left_ev_angstrom": 0.067, "structure_from_learned_potential": {"lattice_angstrom": [[9.567, 5.524, 0.0], [-9.567, 5.524, 0.0], [0.0, 0.0, 46.637]], "sites_fractional": [["Ga", 0.9986, 0.4985, 0.5926], ["Ga", 0.1627, 0.8358, 0.6002], ["Ga", 0.9941, 0.9977, 0.6025], ["Ga", 0.1605, 0.3296, 0.6047], ["Ga", 0.3322, 0.6652, 0.6016], ["Ga", 0.3282, 0.1657, 0.6035], ["Ga", 0.4943, 0.4935, 0.6026], ["Ga", 0.6624, 0.8298, 0.6033], ["Ga", 0.4967, 0.9985, 0.6023], ["Ga", 0.668, 0.3302, 0.5993], ["Ga", 0.8267, 0.664, 0.5987], ["Ga", 0.8253, 0.1603, 0.6034], ["N", 0.1656, 0.6681, 0.588], ["N", 0.3303, 0.0011, 0.5876], ["N", 0.1614, 0.1655, 0.5891], ["N", 0.3262, 0.4947, 0.589], ["N", 0.4969, 0.8313, 0.5879], ["N", 0.4975, 0.3298, 0.5887], ["N", 0.6577, 0.6611, 0.5876], ["N", 0.8295, 0.997, 0.5885], ["N", 0.6646, 0.1623, 0.5871], ["N", 0.8324, 0.4993, 0.5859], ["N", 0.9953, 0.8325, 0.5874], ["N", 0.9953, 0.3286, 0.589], ["Ga", 0.1693, 0.6693, 0.5448], ["Ga", 0.3342, 0.0014, 0.546], ["Ga", 0.1663, 0.1663, 0.5467], ["Ga", 0.3324, 0.4989, 0.5466], ["Ga", 0.5005, 0.8338, 0.5463], ["Ga", 0.4988, 0.3327, 0.5462], ["Ga", 0.6642, 0.6662, 0.5459], ["Ga", 0.8327, 0.9991, 0.5465], ["Ga", 0.6664, 0.1651, 0.5457], ["Ga", 0.8314, 0.4999, 0.5439], ["Ga", 0.9998, 0.8343, 0.5455], ["Ga", 0.9996, 0.3295, 0.5455], ["N", 0.0, 0.5, 0.5322], ["N", 0.1667, 0.8333, 0.5322], ["N", 0.0, 0.0, 0.5322], ["N", 0.1667, 0.3333, 0.5322], ["N", 0.3333, 0.6667, 0.5322], ["N", 0.3333, 0.1667, 0.5322], ["N", 0.5, 0.5, 0.5322], ["N", 0.6667, 0.8333, 0.5322], ["N", 0.5, 0.0, 0.5322], ["N", 0.6667, 0.3333, 0.5322], ["N", 0.8333, 0.6667, 0.5322], ["N", 0.8333, 0.1667, 0.5322], ["Ga", 0.0, 0.5, 0.4902], ["Ga", 0.1667, 0.8333, 0.4902], ["Ga", 0.0, 0.0, 0.4902], ["Ga", 0.1667, 0.3333, 0.4902], ["Ga", 0.3333, 0.6667, 0.4902], ["Ga", 0.3333, 0.1667, 0.4902], ["Ga", 0.5, 0.5, 0.4902], ["Ga", 0.6667, 0.8333, 0.4902], ["Ga", 0.5, 0.0, 0.4902], ["Ga", 0.6667, 0.3333, 0.4902], ["Ga", 0.8333, 0.6667, 0.4902], ["Ga", 0.8333, 0.1667, 0.4902], ["N", 0.1667, 0.6667, 0.4765], ["N", 0.3333, 1.0, 0.4765], ["N", 0.1667, 0.1667, 0.4765], ["N", 0.3333, 0.5, 0.4765], ["N", 0.5, 0.8333, 0.4765], ["N", 0.5, 0.3333, 0.4765], ["N", 0.6667, 0.6667, 0.4765], ["N", 0.8333, 1.0, 0.4765], ["N", 0.6667, 0.1667, 0.4765], ["N", 0.8333, 0.5, 0.4765], ["N", 0.0, 0.8333, 0.4765], ["N", 1.0, 0.3333, 0.4765], ["Ga", 0.1667, 0.6667, 0.4345], ["Ga", 0.3333, 1.0, 0.4345], ["Ga", 0.1667, 0.1667, 0.4345], ["Ga", 0.3333, 0.5, 0.4345], ["Ga", 0.5, 0.8333, 0.4345], ["Ga", 0.5, 0.3333, 0.4345], ["Ga", 0.6667, 0.6667, 0.4345], ["Ga", 0.8333, 1.0, 0.4345], ["Ga", 0.6667, 0.1667, 0.4345], ["Ga", 0.8333, 0.5, 0.4345], ["Ga", 0.0, 0.8333, 0.4345], ["Ga", 1.0, 0.3333, 0.4345], ["N", 0.0, 0.5, 0.4208], ["N", 0.1667, 0.8333, 0.4208], ["N", 0.0, 0.0, 0.4208], ["N", 0.1667, 0.3333, 0.4208], ["N", 0.3333, 0.6667, 0.4208], ["N", 0.3333, 0.1667, 0.4208], ["N", 0.5, 0.5, 0.4208], ["N", 0.6667, 0.8333, 0.4208], ["N", 0.5, 0.0, 0.4208], ["N", 0.6667, 0.3333, 0.4208], ["N", 0.8333, 0.6667, 0.4208], ["N", 0.8333, 0.1667, 0.4208], ["Ga", 0.0, 0.5, 0.3789], ["Ga", 0.1667, 0.8333, 0.3789], ["Ga", 0.0, 0.0, 0.3789], ["Ga", 0.1667, 0.3333, 0.3789], ["Ga", 0.3333, 0.6667, 0.3789], ["Ga", 0.3333, 0.1667, 0.3789], ["Ga", 0.5, 0.5, 0.3789], ["Ga", 0.6667, 0.8333, 0.3789], ["Ga", 0.5, 0.0, 0.3789], ["Ga", 0.6667, 0.3333, 0.3789], ["Ga", 0.8333, 0.6667, 0.3789], ["Ga", 0.8333, 0.1667, 0.3789], ["N", 0.1667, 0.6667, 0.3651], ["N", 0.3333, 1.0, 0.3651], ["N", 0.1667, 0.1667, 0.3651], ["N", 0.3333, 0.5, 0.3651], ["N", 0.5, 0.8333, 0.3651], ["N", 0.5, 0.3333, 0.3651], ["N", 0.6667, 0.6667, 0.3651], ["N", 0.8333, 1.0, 0.3651], ["N", 0.6667, 0.1667, 0.3651], ["N", 0.8333, 0.5, 0.3651], ["N", 0.0, 0.8333, 0.3651], ["N", 1.0, 0.3333, 0.3651], ["H", 0.3333, 1.0, 0.3433], ["H", 0.1667, 0.1667, 0.3433], ["H", 0.3333, 0.5, 0.3433], ["H", 0.5, 0.8333, 0.3433], ["H", 0.6667, 0.6667, 0.3433], ["H", 0.6667, 0.1667, 0.3433], ["H", 0.8333, 0.5, 0.3433], ["H", 0.0, 0.8333, 0.3433], ["H", 1.0, 0.3333, 0.3433], ["Ga", 0.9978, 0.5082, 0.9971], ["Ga", 0.1627, 0.8385, 0.9997], ["Ga", 0.993, 0.0019, 0.9972], ["Ga", 0.1603, 0.3324, 0.0021], ["Ga", 0.3295, 0.6669, 0.0073], ["Ga", 0.3285, 0.1664, 0.9998], ["Ga", 0.502, 0.5038, 0.9971], ["Ga", 0.6631, 0.8328, 0.9987], ["Ga", 0.4921, 0.9977, 0.0], ["Ga", 0.6634, 0.3341, 0.0038], ["Ga", 0.8283, 0.6659, 0.9997], ["Ga", 0.8297, 0.1693, 0.0033], ["N", 0.1643, 0.6719, 0.0136], ["N", 0.327, 0.0, 0.0143], ["N", 0.1604, 0.1645, 0.0135], ["N", 0.3332, 0.5005, 0.0133], ["N", 0.4975, 0.8335, 0.0139], ["N", 0.494, 0.3345, 0.0137], ["N", 0.6643, 0.6683, 0.0133], ["N", 0.8281, 0.9999, 0.0136], ["N", 0.6601, 0.1645, 0.0151], ["N", 0.8325, 0.5027, 0.0143], ["N", 0.9946, 0.8348, 0.0123], ["N", 0.9968, 0.3408, 0.0138], ["Ga", 0.1643, 0.6672, 0.0563], ["Ga", 0.3326, 0.0001, 0.0558], ["Ga", 0.1655, 0.1651, 0.0555], ["Ga", 0.3343, 0.4986, 0.0563], ["Ga", 0.502, 0.8353, 0.0564], ["Ga", 0.4984, 0.3334, 0.0557], ["Ga", 0.6665, 0.6667, 0.0553], ["Ga", 0.8333, 0.9993, 0.0555], ["Ga", 0.6657, 0.1661, 0.0566], ["Ga", 0.8342, 0.501, 0.0559], ["Ga", 0.999, 0.8339, 0.055], ["Ga", 0.9996, 0.3351, 0.0558], ["N", 0.0, 0.5, 0.0694], ["N", 0.1667, 0.8333, 0.0694], ["N", 0.0, 0.0, 0.0694], ["N", 0.1667, 0.3333, 0.0694], ["N", 0.3333, 0.6667, 0.0694], ["N", 0.3333, 0.1667, 0.0694], ["N", 0.5, 0.5, 0.0694], ["N", 0.6667, 0.8333, 0.0694], ["N", 0.5, 0.0, 0.0694], ["N", 0.6667, 0.3333, 0.0694], ["N", 0.8333, 0.6667, 0.0694], ["N", 0.8333, 0.1667, 0.0694], ["Ga", 0.0, 0.5, 0.1114], ["Ga", 0.1667, 0.8333, 0.1114], ["Ga", 0.0, 0.0, 0.1114], ["Ga", 0.1667, 0.3333, 0.1114], ["Ga", 0.3333, 0.6667, 0.1114], ["Ga", 0.3333, 0.1667, 0.1114], ["Ga", 0.5, 0.5, 0.1114], ["Ga", 0.6667, 0.8333, 0.1114], ["Ga", 0.5, 0.0, 0.1114], ["Ga", 0.6667, 0.3333, 0.1114], ["Ga", 0.8333, 0.6667, 0.1114], ["Ga", 0.8333, 0.1667, 0.1114], ["N", 0.1667, 0.6667, 0.1251], ["N", 0.3333, 1.0, 0.1251], ["N", 0.1667, 0.1667, 0.1251], ["N", 0.3333, 0.5, 0.1251], ["N", 0.5, 0.8333, 0.1251], ["N", 0.5, 0.3333, 0.1251], ["N", 0.6667, 0.6667, 0.1251], ["N", 0.8333, 1.0, 0.1251], ["N", 0.6667, 0.1667, 0.1251], ["N", 0.8333, 0.5, 0.1251], ["N", 0.0, 0.8333, 0.1251], ["N", 1.0, 0.3333, 0.1251], ["Ga", 0.1667, 0.6667, 0.1671], ["Ga", 0.3333, 1.0, 0.1671], ["Ga", 0.1667, 0.1667, 0.1671], ["Ga", 0.3333, 0.5, 0.1671], ["Ga", 0.5, 0.8333, 0.1671], ["Ga", 0.5, 0.3333, 0.1671], ["Ga", 0.6667, 0.6667, 0.1671], ["Ga", 0.8333, 1.0, 0.1671], ["Ga", 0.6667, 0.1667, 0.1671], ["Ga", 0.8333, 0.5, 0.1671], ["Ga", 0.0, 0.8333, 0.1671], ["Ga", 1.0, 0.3333, 0.1671], ["N", 0.0, 0.5, 0.1808], ["N", 0.1667, 0.8333, 0.1808], ["N", 0.0, 0.0, 0.1808], ["N", 0.1667, 0.3333, 0.1808], ["N", 0.3333, 0.6667, 0.1808], ["N", 0.3333, 0.1667, 0.1808], ["N", 0.5, 0.5, 0.1808], ["N", 0.6667, 0.8333, 0.1808], ["N", 0.5, 0.0, 0.1808], ["N", 0.6667, 0.3333, 0.1808], ["N", 0.8333, 0.6667, 0.1808], ["N", 0.8333, 0.1667, 0.1808], ["Ga", 0.0, 0.5, 0.2228], ["Ga", 0.1667, 0.8333, 0.2228], ["Ga", 0.0, 0.0, 0.2228], ["Ga", 0.1667, 0.3333, 0.2228], ["Ga", 0.3333, 0.6667, 0.2228], ["Ga", 0.3333, 0.1667, 0.2228], ["Ga", 0.5, 0.5, 0.2228], ["Ga", 0.6667, 0.8333, 0.2228], ["Ga", 0.5, 0.0, 0.2228], ["Ga", 0.6667, 0.3333, 0.2228], ["Ga", 0.8333, 0.6667, 0.2228], ["Ga", 0.8333, 0.1667, 0.2228], ["N", 0.1667, 0.6667, 0.2365], ["N", 0.3333, 1.0, 0.2365], ["N", 0.1667, 0.1667, 0.2365], ["N", 0.3333, 0.5, 0.2365], ["N", 0.5, 0.8333, 0.2365], ["N", 0.5, 0.3333, 0.2365], ["N", 0.6667, 0.6667, 0.2365], ["N", 0.8333, 1.0, 0.2365], ["N", 0.6667, 0.1667, 0.2365], ["N", 0.8333, 0.5, 0.2365], ["N", 0.0, 0.8333, 0.2365], ["N", 1.0, 0.3333, 0.2365], ["H", 0.3333, 1.0, 0.2584], ["H", 0.1667, 0.1667, 0.2584], ["H", 0.3333, 0.5, 0.2584], ["H", 0.5, 0.8333, 0.2584], ["H", 0.6667, 0.6667, 0.2584], ["H", 0.6667, 0.1667, 0.2584], ["H", 0.8333, 0.5, 0.2584], ["H", 0.0, 0.8333, 0.2584], ["H", 1.0, 0.3333, 0.2584], ["N", 0.511, 0.0168, 0.7752], ["O", 0.8241, 0.1463, 0.6428], ["Tm", 0.777, 0.3368, 0.8888], ["N", 0.1468, 0.2362, 0.7882], ["O", 0.1509, 0.3289, 0.9629], ["O", 0.3701, 0.7738, 0.8676], ["Al", 0.97, 0.111, 0.8005], ["O", 0.3414, 0.0095, 0.9078], ["O", 0.9225, 0.105, 0.8391], ["O", 0.6494, 0.827, 0.9594], ["Al", 0.9513, 0.6816, 0.8717], ["N", 0.9222, 0.0169, 0.8987], ["Tm", 0.4204, 0.9041, 0.7312], ["O", 0.995, 0.6202, 0.737], ["O", 0.3897, 0.7191, 0.7541], ["Al", 0.6944, 0.1766, 0.7764], ["Al", 0.1619, 0.997, 0.6551], ["O", 0.2152, 0.7607, 0.7041], ["Al", 0.6352, 0.5071, 0.8789], ["Tm", 0.0199, 0.8028, 0.7765], ["Tm", 0.3119, 0.3267, 0.8213], ["Tm", 0.9643, 0.2219, 0.6781], ["O", 0.1165, 0.6622, 0.7915], ["O", 0.1948, 0.9228, 0.8117], ["Tm", 0.579, 0.8571, 0.7898], ["N", 0.3134, 0.1637, 0.6453], ["O", 0.46, 0.4706, 0.6428], ["N", 0.3662, 0.2335, 0.7398], ["Tm", 0.2133, 0.3096, 0.7459], ["Tm", 0.7074, 0.2434, 0.7123], ["O", 0.9626, 0.8346, 0.8546], ["Tm", 0.7862, 0.5991, 0.7254], ["N", 0.6657, 0.8197, 0.6435], ["N", 0.4882, 0.0136, 0.9604], ["O", 0.5726, 0.6463, 0.809], ["N", 0.786, 0.3025, 0.807], ["Tm", 0.0702, 0.2081, 0.8759], ["O", 0.8145, 0.1811, 0.9631], ["Al", 0.6683, 0.4797, 0.9474], ["Al", 0.0797, 0.8113, 0.7141], ["N", 0.6077, 0.1745, 0.8604], ["O", 0.633, 0.8957, 0.8365], ["N", 0.0194, 0.5409, 0.957], ["Al", 0.2476, 0.6261, 0.7787], ["O", 0.818, 0.6434, 0.6375], ["Tm", 0.1219, 0.5473, 0.7159], ["O", 0.0887, 0.6531, 0.8614], ["N", 0.819, 0.6141, 0.7824], ["N", 0.4758, 0.2973, 0.7969], ["Tm", 0.8617, 0.004, 0.7394], ["Tm", 0.3486, 0.0824, 0.7824], ["O", 0.2357, 0.9346, 0.7437], ["Al", 0.3172, 0.0841, 0.7173], ["Tm", 0.1901, 0.5498, 0.8838], ["Tm", 0.2373, 0.7723, 0.8316], ["Tm", 0.4903, 0.6537, 0.6639], ["O", 0.0013, 0.9808, 0.6437], ["Al", 0.001, 0.6852, 0.9438], ["N", 0.7024, 0.3236, 0.7524], ["Al", 0.3328, 0.0063, 0.9462], ["O", 0.0673, 0.1879, 0.7146], ["N", 0.2208, 0.1993, 0.9055], ["Tm", 0.0011, 0.3556, 0.9412], ["Tm", 0.831, 0.7952, 0.6648], ["O", 0.6274, 0.8808, 0.9021], ["Al", 0.6736, 0.6444, 0.7808], ["Tm", 0.9068, 0.4794, 0.7778], ["Tm", 0.5129, 0.1935, 0.6598], ["Tm", 0.5113, 0.6544, 0.7275], ["Tm", 0.5365, 0.6799, 0.9256], ["N", 0.7755, 0.0789, 0.7058], ["O", 0.9504, 0.4017, 0.6897], ["O", 0.6822, 0.7905, 0.7582], ["Tm", 0.5127, 0.982, 0.8897], ["O", 0.6972, 0.4175, 0.6941], ["O", 0.3571, 0.6964, 0.8094], ["N", 0.205, 0.1392, 0.8463], ["N", 0.4778, 0.0881, 0.702], ["Tm", 0.6488, 0.3641, 0.8281], ["O", 0.2673, 0.4657, 0.8519], ["Al", 0.0826, 0.9713, 0.8313], ["O", 0.1565, 0.8537, 0.9577], ["O", 0.576, 0.5216, 0.751], ["Tm", 0.7892, 0.8804, 0.8667], ["O", 0.6436, 0.4257, 0.9115], ["O", 0.3101, 0.1476, 0.9597], ["O", 0.1384, 0.3165, 0.6452], ["O", 0.1628, 0.848, 0.6403], ["O", 0.6198, 0.6586, 0.8817], ["O", 0.9638, 0.9973, 0.9582], ["O", 0.6866, 0.1528, 0.9163], ["O", 0.3244, 0.5407, 0.9175], ["Tm", 0.3201, 0.8297, 0.6635], ["Tm", 0.4673, 0.6633, 0.8463], ["Tm", 0.0717, 0.9869, 0.9217], ["O", 0.6642, 0.6788, 0.6968], ["Tm", 0.7869, 0.0051, 0.9335], ["N", 0.9917, 0.3561, 0.8946], ["O", 0.8282, 0.6382, 0.9591], ["O", 0.1448, 0.4771, 0.7568], ["O", 0.3252, 0.6667, 0.6416], ["N", 0.522, 0.5049, 0.9566], ["Tm", 0.2993, 0.3308, 0.6695], ["Al", 0.6489, 0.1699, 0.9517], ["Al", 0.5373, 0.345, 0.7592], ["O", 0.6693, 0.3324, 0.9633], ["O", 0.9734, 0.9472, 0.8002], ["O", 0.9911, 0.7447, 0.9091], ["O", 0.1705, 0.9812, 0.6929], ["N", 0.8008, 0.075, 0.7805], ["N", 0.4948, 0.0068, 0.6425], ["Tm", 0.7419, 0.1249, 0.8327], ["O", 0.482, 0.8046, 0.6947], ["N", 0.7893, 0.5186, 0.8626], ["Tm", 0.6522, 0.9838, 0.6667], ["O", 0.4901, 0.3839, 0.8582], ["Tm", 0.3143, 0.3459, 0.9386], ["Tm", 0.3618, 0.1799, 0.878], ["Tm", 0.8511, 0.5036, 0.6634], ["O", 0.6988, 0.3375, 0.6381], ["O", 0.3268, 0.4912, 0.7034], ["O", 0.9381, 0.7003, 0.689], ["O", 0.9521, 0.8446, 0.7351]]}, "structure_after_r2scan": {"lattice_angstrom": [[9.567, 5.524, 0.0], [-9.567, 5.524, 0.0], [0.0, 0.0, 46.637]], "sites_fractional": [["Ga", 0.0011, 0.499, 0.5922], ["Ga", 0.1661, 0.8366, 0.6001], ["Ga", 0.9986, 0.9999, 0.603], ["Ga", 0.1657, 0.3322, 0.6041], ["Ga", 0.3365, 0.6678, 0.602], ["Ga", 0.3327, 0.1664, 0.604], ["Ga", 0.4983, 0.4944, 0.6028], ["Ga", 0.6676, 0.8311, 0.6039], ["Ga", 0.5016, 0.0005, 0.6026], ["Ga", 0.672, 0.3319, 0.5988], ["Ga", 0.8306, 0.6651, 0.5992], ["Ga", 0.828, 0.1615, 0.6032], ["N", 0.1687, 0.6687, 0.5879], ["N", 0.3337, 0.0017, 0.5875], ["N", 0.1657, 0.1668, 0.589], ["N", 0.3309, 0.4976, 0.5888], ["N", 0.5015, 0.8326, 0.5879], ["N", 0.5007, 0.3305, 0.5884], ["N", 0.6618, 0.6618, 0.5877], ["N", 0.8343, 0.9987, 0.5885], ["N", 0.6686, 0.1641, 0.5865], ["N", 0.8357, 0.5014, 0.5853], ["N", 0.9986, 0.8345, 0.5874], ["N", 0.9987, 0.3297, 0.5885], ["Ga", 0.17, 0.6698, 0.545], ["Ga", 0.3349, 0.0018, 0.5463], ["Ga", 0.1667, 0.1662, 0.547], ["Ga", 0.3331, 0.4995, 0.5468], ["Ga", 0.5013, 0.8342, 0.5466], ["Ga", 0.4988, 0.3326, 0.5464], ["Ga", 0.6647, 0.6663, 0.5463], ["Ga", 0.8332, 0.999, 0.5468], ["Ga", 0.6667, 0.165, 0.5457], ["Ga", 0.8316, 0.5003, 0.544], ["Ga", 1.0, 0.8346, 0.5459], ["Ga", 0.9997, 0.3292, 0.5456], ["N", 0.0, 0.5, 0.5322], ["N", 0.1667, 0.8333, 0.5322], ["N", 0.0, 0.0, 0.5322], ["N", 0.1667, 0.3333, 0.5322], ["N", 0.3333, 0.6667, 0.5322], ["N", 0.3333, 0.1667, 0.5322], ["N", 0.5, 0.5, 0.5322], ["N", 0.6667, 0.8333, 0.5322], ["N", 0.5, 0.0, 0.5322], ["N", 0.6667, 0.3333, 0.5322], ["N", 0.8333, 0.6667, 0.5322], ["N", 0.8333, 0.1667, 0.5322], ["Ga", 0.0, 0.5, 0.4902], ["Ga", 0.1667, 0.8333, 0.4902], ["Ga", 0.0, 0.0, 0.4902], ["Ga", 0.1667, 0.3333, 0.4902], ["Ga", 0.3333, 0.6667, 0.4902], ["Ga", 0.3333, 0.1667, 0.4902], ["Ga", 0.5, 0.5, 0.4902], ["Ga", 0.6667, 0.8333, 0.4902], ["Ga", 0.5, 0.0, 0.4902], ["Ga", 0.6667, 0.3333, 0.4902], ["Ga", 0.8333, 0.6667, 0.4902], ["Ga", 0.8333, 0.1667, 0.4902], ["N", 0.1667, 0.6667, 0.4765], ["N", 0.3333, 1.0, 0.4765], ["N", 0.1667, 0.1667, 0.4765], ["N", 0.3333, 0.5, 0.4765], ["N", 0.5, 0.8333, 0.4765], ["N", 0.5, 0.3333, 0.4765], ["N", 0.6667, 0.6667, 0.4765], ["N", 0.8333, 1.0, 0.4765], ["N", 0.6667, 0.1667, 0.4765], ["N", 0.8333, 0.5, 0.4765], ["N", 0.0, 0.8333, 0.4765], ["N", 1.0, 0.3333, 0.4765], ["Ga", 0.1667, 0.6667, 0.4345], ["Ga", 0.3333, 1.0, 0.4345], ["Ga", 0.1667, 0.1667, 0.4345], ["Ga", 0.3333, 0.5, 0.4345], ["Ga", 0.5, 0.8333, 0.4345], ["Ga", 0.5, 0.3333, 0.4345], ["Ga", 0.6667, 0.6667, 0.4345], ["Ga", 0.8333, 1.0, 0.4345], ["Ga", 0.6667, 0.1667, 0.4345], ["Ga", 0.8333, 0.5, 0.4345], ["Ga", 0.0, 0.8333, 0.4345], ["Ga", 1.0, 0.3333, 0.4345], ["N", 0.0, 0.5, 0.4208], ["N", 0.1667, 0.8333, 0.4208], ["N", 0.0, 0.0, 0.4208], ["N", 0.1667, 0.3333, 0.4208], ["N", 0.3333, 0.6667, 0.4208], ["N", 0.3333, 0.1667, 0.4208], ["N", 0.5, 0.5, 0.4208], ["N", 0.6667, 0.8333, 0.4208], ["N", 0.5, 0.0, 0.4208], ["N", 0.6667, 0.3333, 0.4208], ["N", 0.8333, 0.6667, 0.4208], ["N", 0.8333, 0.1667, 0.4208], ["Ga", 0.0, 0.5, 0.3789], ["Ga", 0.1667, 0.8333, 0.3789], ["Ga", 0.0, 0.0, 0.3789], ["Ga", 0.1667, 0.3333, 0.3789], ["Ga", 0.3333, 0.6667, 0.3789], ["Ga", 0.3333, 0.1667, 0.3789], ["Ga", 0.5, 0.5, 0.3789], ["Ga", 0.6667, 0.8333, 0.3789], ["Ga", 0.5, 0.0, 0.3789], ["Ga", 0.6667, 0.3333, 0.3789], ["Ga", 0.8333, 0.6667, 0.3789], ["Ga", 0.8333, 0.1667, 0.3789], ["N", 0.1667, 0.6667, 0.3651], ["N", 0.3333, 1.0, 0.3651], ["N", 0.1667, 0.1667, 0.3651], ["N", 0.3333, 0.5, 0.3651], ["N", 0.5, 0.8333, 0.3651], ["N", 0.5, 0.3333, 0.3651], ["N", 0.6667, 0.6667, 0.3651], ["N", 0.8333, 1.0, 0.3651], ["N", 0.6667, 0.1667, 0.3651], ["N", 0.8333, 0.5, 0.3651], ["N", 0.0, 0.8333, 0.3651], ["N", 1.0, 0.3333, 0.3651], ["H", 0.3333, 1.0, 0.3433], ["H", 0.1667, 0.1667, 0.3433], ["H", 0.3333, 0.5, 0.3433], ["H", 0.5, 0.8333, 0.3433], ["H", 0.6667, 0.6667, 0.3433], ["H", 0.6667, 0.1667, 0.3433], ["H", 0.8333, 0.5, 0.3433], ["H", 0.0, 0.8333, 0.3433], ["H", 1.0, 0.3333, 0.3433], ["Ga", 0.0016, 0.5087, 0.9972], ["Ga", 0.1676, 0.8396, 0.9996], ["Ga", 0.9978, 0.003, 0.9969], ["Ga", 0.1653, 0.3329, 0.0021], ["Ga", 0.3327, 0.6678, 0.0068], ["Ga", 0.332, 0.1665, 0.9996], ["Ga", 0.5082, 0.506, 0.9969], ["Ga", 0.6678, 0.8342, 0.9984], ["Ga", 0.4974, 0.9996, 0.0], ["Ga", 0.6671, 0.3349, 0.0034], ["Ga", 0.8331, 0.6675, 0.9993], ["Ga", 0.8347, 0.1704, 0.0031], ["N", 0.168, 0.6731, 0.0139], ["N", 0.3314, 0.0009, 0.0144], ["N", 0.1647, 0.165, 0.0138], ["N", 0.3376, 0.502, 0.0133], ["N", 0.5014, 0.8342, 0.0139], ["N", 0.4978, 0.3349, 0.0137], ["N", 0.6698, 0.6704, 0.0135], ["N", 0.8327, 0.0012, 0.0136], ["N", 0.6653, 0.1666, 0.0153], ["N", 0.8355, 0.5035, 0.0143], ["N", 0.9991, 0.8357, 0.0123], ["N", 0.0017, 0.3414, 0.014], ["Ga", 0.1649, 0.6674, 0.0561], ["Ga", 0.3329, 0.0002, 0.0557], ["Ga", 0.1659, 0.1649, 0.0553], ["Ga", 0.3348, 0.4989, 0.0559], ["Ga", 0.5023, 0.8353, 0.0561], ["Ga", 0.4988, 0.3334, 0.0554], ["Ga", 0.6672, 0.667, 0.055], ["Ga", 0.8337, 0.9994, 0.0553], ["Ga", 0.6662, 0.1665, 0.0564], ["Ga", 0.8344, 0.5012, 0.0557], ["Ga", 0.9994, 0.8339, 0.0547], ["Ga", 0.0002, 0.3353, 0.0557], ["N", 0.0, 0.5, 0.0694], ["N", 0.1667, 0.8333, 0.0694], ["N", 0.0, 0.0, 0.0694], ["N", 0.1667, 0.3333, 0.0694], ["N", 0.3333, 0.6667, 0.0694], ["N", 0.3333, 0.1667, 0.0694], ["N", 0.5, 0.5, 0.0694], ["N", 0.6667, 0.8333, 0.0694], ["N", 0.5, 0.0, 0.0694], ["N", 0.6667, 0.3333, 0.0694], ["N", 0.8333, 0.6667, 0.0694], ["N", 0.8333, 0.1667, 0.0694], ["Ga", 0.0, 0.5, 0.1114], ["Ga", 0.1667, 0.8333, 0.1114], ["Ga", 0.0, 0.0, 0.1114], ["Ga", 0.1667, 0.3333, 0.1114], ["Ga", 0.3333, 0.6667, 0.1114], ["Ga", 0.3333, 0.1667, 0.1114], ["Ga", 0.5, 0.5, 0.1114], ["Ga", 0.6667, 0.8333, 0.1114], ["Ga", 0.5, 0.0, 0.1114], ["Ga", 0.6667, 0.3333, 0.1114], ["Ga", 0.8333, 0.6667, 0.1114], ["Ga", 0.8333, 0.1667, 0.1114], ["N", 0.1667, 0.6667, 0.1251], ["N", 0.3333, 1.0, 0.1251], ["N", 0.1667, 0.1667, 0.1251], ["N", 0.3333, 0.5, 0.1251], ["N", 0.5, 0.8333, 0.1251], ["N", 0.5, 0.3333, 0.1251], ["N", 0.6667, 0.6667, 0.1251], ["N", 0.8333, 1.0, 0.1251], ["N", 0.6667, 0.1667, 0.1251], ["N", 0.8333, 0.5, 0.1251], ["N", 0.0, 0.8333, 0.1251], ["N", 1.0, 0.3333, 0.1251], ["Ga", 0.1667, 0.6667, 0.1671], ["Ga", 0.3333, 1.0, 0.1671], ["Ga", 0.1667, 0.1667, 0.1671], ["Ga", 0.3333, 0.5, 0.1671], ["Ga", 0.5, 0.8333, 0.1671], ["Ga", 0.5, 0.3333, 0.1671], ["Ga", 0.6667, 0.6667, 0.1671], ["Ga", 0.8333, 1.0, 0.1671], ["Ga", 0.6667, 0.1667, 0.1671], ["Ga", 0.8333, 0.5, 0.1671], ["Ga", 0.0, 0.8333, 0.1671], ["Ga", 1.0, 0.3333, 0.1671], ["N", 0.0, 0.5, 0.1808], ["N", 0.1667, 0.8333, 0.1808], ["N", 0.0, 0.0, 0.1808], ["N", 0.1667, 0.3333, 0.1808], ["N", 0.3333, 0.6667, 0.1808], ["N", 0.3333, 0.1667, 0.1808], ["N", 0.5, 0.5, 0.1808], ["N", 0.6667, 0.8333, 0.1808], ["N", 0.5, 0.0, 0.1808], ["N", 0.6667, 0.3333, 0.1808], ["N", 0.8333, 0.6667, 0.1808], ["N", 0.8333, 0.1667, 0.1808], ["Ga", 0.0, 0.5, 0.2228], ["Ga", 0.1667, 0.8333, 0.2228], ["Ga", 0.0, 0.0, 0.2228], ["Ga", 0.1667, 0.3333, 0.2228], ["Ga", 0.3333, 0.6667, 0.2228], ["Ga", 0.3333, 0.1667, 0.2228], ["Ga", 0.5, 0.5, 0.2228], ["Ga", 0.6667, 0.8333, 0.2228], ["Ga", 0.5, 0.0, 0.2228], ["Ga", 0.6667, 0.3333, 0.2228], ["Ga", 0.8333, 0.6667, 0.2228], ["Ga", 0.8333, 0.1667, 0.2228], ["N", 0.1667, 0.6667, 0.2365], ["N", 0.3333, 1.0, 0.2365], ["N", 0.1667, 0.1667, 0.2365], ["N", 0.3333, 0.5, 0.2365], ["N", 0.5, 0.8333, 0.2365], ["N", 0.5, 0.3333, 0.2365], ["N", 0.6667, 0.6667, 0.2365], ["N", 0.8333, 1.0, 0.2365], ["N", 0.6667, 0.1667, 0.2365], ["N", 0.8333, 0.5, 0.2365], ["N", 0.0, 0.8333, 0.2365], ["N", 1.0, 0.3333, 0.2365], ["H", 0.3333, 1.0, 0.2584], ["H", 0.1667, 0.1667, 0.2584], ["H", 0.3333, 0.5, 0.2584], ["H", 0.5, 0.8333, 0.2584], ["H", 0.6667, 0.6667, 0.2584], ["H", 0.6667, 0.1667, 0.2584], ["H", 0.8333, 0.5, 0.2584], ["H", 0.0, 0.8333, 0.2584], ["H", 1.0, 0.3333, 0.2584], ["N", 0.5215, 0.0129, 0.7755], ["O", 0.8297, 0.1489, 0.6422], ["Tm", 0.7863, 0.3389, 0.8883], ["N", 0.1524, 0.2265, 0.7855], ["O", 0.1599, 0.3278, 0.9632], ["O", 0.3832, 0.7706, 0.8676], ["Al", 0.978, 0.1045, 0.8], ["O", 0.3507, 0.0111, 0.908], ["O", 0.9338, 0.1012, 0.8385], ["O", 0.658, 0.8313, 0.9595], ["Al", 0.965, 0.6854, 0.872], ["N", 0.936, 0.0223, 0.8985], ["Tm", 0.4295, 0.8978, 0.7321], ["O", 0.0109, 0.6204, 0.7372], ["O", 0.405, 0.7155, 0.7549], ["Al", 0.7044, 0.1706, 0.7764], ["Al", 0.1702, 0.9975, 0.6552], ["O", 0.2283, 0.7548, 0.7046], ["Al", 0.6484, 0.511, 0.8786], ["Tm", 0.03, 0.7944, 0.7769], ["Tm", 0.3217, 0.3267, 0.819], ["Tm", 0.9764, 0.2176, 0.6763], ["O", 0.1299, 0.6571, 0.7916], ["O", 0.2031, 0.917, 0.8115], ["Tm", 0.5883, 0.8509, 0.7905], ["N", 0.3222, 0.1631, 0.6453], ["O", 0.4681, 0.471, 0.6422], ["N", 0.3822, 0.2261, 0.7388], ["Tm", 0.2368, 0.3096, 0.7441], ["Tm", 0.7227, 0.2367, 0.712], ["O", 0.9783, 0.8389, 0.8552], ["Tm", 0.7965, 0.5885, 0.7253], ["N", 0.6775, 0.82, 0.6437], ["N", 0.4972, 0.0164, 0.9606], ["O", 0.5749, 0.63, 0.8085], ["N", 0.7946, 0.2976, 0.8067], ["Tm", 0.086, 0.2153, 0.8744], ["O", 0.8228, 0.1848, 0.9634], ["Al", 0.6772, 0.4824, 0.947], ["Al", 0.0908, 0.8014, 0.7148], ["N", 0.6146, 0.1738, 0.8606], ["O", 0.6426, 0.8879, 0.8364], ["N", 0.0285, 0.5432, 0.9575], ["Al", 0.2609, 0.6216, 0.7788], ["O", 0.8342, 0.6461, 0.6376], ["Tm", 0.1397, 0.5422, 0.7152], ["O", 0.1019, 0.6574, 0.8616], ["N", 0.8272, 0.6026, 0.7828], ["N", 0.4869, 0.2968, 0.7957], ["Tm", 0.8632, 0.9814, 0.742], ["Tm", 0.3583, 0.0787, 0.7824], ["O", 0.2461, 0.9284, 0.7436], ["Al", 0.3292, 0.0761, 0.7166], ["Tm", 0.2012, 0.5526, 0.8837], ["Tm", 0.2509, 0.7703, 0.8313], ["Tm", 0.4943, 0.6516, 0.6637], ["O", 0.0113, 0.9864, 0.6441], ["Al", 0.0112, 0.6879, 0.9439], ["N", 0.7165, 0.3198, 0.7516], ["Al", 0.342, 0.0079, 0.946], ["O", 0.1335, 0.2222, 0.7044], ["N", 0.2349, 0.2046, 0.9044], ["Tm", 0.0127, 0.3584, 0.9409], ["Tm", 0.8434, 0.7945, 0.6659], ["O", 0.6407, 0.8855, 0.9021], ["Al", 0.68, 0.6307, 0.781], ["Tm", 0.9225, 0.4713, 0.7776], ["Tm", 0.5278, 0.204, 0.6603], ["Tm", 0.5271, 0.6551, 0.7273], ["Tm", 0.5467, 0.6847, 0.9252], ["N", 0.8028, 0.0748, 0.7064], ["O", 0.9633, 0.3983, 0.6894], ["O", 0.6937, 0.782, 0.7593], ["Tm", 0.5213, 0.9817, 0.8895], ["O", 0.7074, 0.4067, 0.693], ["O", 0.3679, 0.6886, 0.8097], ["N", 0.2213, 0.1406, 0.8448], ["N", 0.4884, 0.0761, 0.7009], ["Tm", 0.6657, 0.3756, 0.8262], ["O", 0.2724, 0.4601, 0.8524], ["Al", 0.0959, 0.971, 0.8308], ["O", 0.1666, 0.8546, 0.9582], ["O", 0.5864, 0.5143, 0.75], ["Tm", 0.8043, 0.8834, 0.8664], ["O", 0.6499, 0.426, 0.9113], ["O", 0.3164, 0.1474, 0.9597], ["O", 0.1485, 0.3243, 0.6437], ["O", 0.1704, 0.8493, 0.6398], ["O", 0.6322, 0.6611, 0.8824], ["O", 0.9739, 0.0005, 0.9582], ["O", 0.6974, 0.1552, 0.9164], ["O", 0.3325, 0.5443, 0.9185], ["Tm", 0.3318, 0.8429, 0.6645], ["Tm", 0.4791, 0.655, 0.8467], ["Tm", 0.0867, 0.9925, 0.921], ["O", 0.6802, 0.6771, 0.6971], ["Tm", 0.7986, 0.0107, 0.933], ["N", 0.0022, 0.3587, 0.8944], ["O", 0.8375, 0.6401, 0.959], ["O", 0.1618, 0.474, 0.7564], ["O", 0.3346, 0.6767, 0.6417], ["N", 0.5332, 0.5096, 0.9569], ["Tm", 0.2987, 0.3263, 0.6705], ["Al", 0.6579, 0.1725, 0.9515], ["Al", 0.5503, 0.3377, 0.7582], ["O", 0.6765, 0.3343, 0.9631], ["O", 0.9824, 0.9413, 0.8], ["O", 0.0026, 0.745, 0.9093], ["O", 0.1831, 0.9699, 0.6923], ["N", 0.8068, 0.0662, 0.7808], ["N", 0.509, 0.0148, 0.6422], ["Tm", 0.7503, 0.1214, 0.833], ["O", 0.4982, 0.8054, 0.6954], ["N", 0.8031, 0.5246, 0.8626], ["Tm", 0.6615, 0.9828, 0.6676], ["O", 0.5045, 0.3933, 0.857], ["Tm", 0.3248, 0.3485, 0.9381], ["Tm", 0.3804, 0.1871, 0.8768], ["Tm", 0.8656, 0.5009, 0.6631], ["O", 0.7109, 0.3421, 0.6367], ["O", 0.3477, 0.5036, 0.7021], ["O", 0.9486, 0.693, 0.6891], ["O", 0.9634, 0.8386, 0.7353]]}, "definitions": "The barrier for holes is the channel's valence edge less the insulator's, and that for electrons is the insulator's conduction edge less the channel's. By our own rule, the glass's valence edge passes over one filled level for every 20 anions, which in oxides usually puts it 0.2 to 0.7 eV under the highest, and with nitrogen can put it further. Its conduction edge passes over up to as many empty levels that are spread over fewer than ten atoms.", "run_times": ["r²SCAN and HSE06 on the channel's crystal in our DFT code (4 atoms): 11 s on 16 vCPUs (Intel Xeon).", "melt, quench and vibrations of the glass with PET-MAD, 6 runs (106 atoms): 1,789 to 2,173 s each on 4 vCPUs (AMD EPYC).", "r²SCAN relaxation of the glass in our DFT code, 6 runs (106 atoms): 152 to 330 s each on 16 vCPUs (AMD EPYC, Intel Xeon).", "levels of the glass in our DFT code, once with HSE06 and twice with dielectric-dependent PBE0, 6 runs (106 atoms): 190 to 588 s each on 16 vCPUs (AMD EPYC, Intel Xeon).", "melt and quench of the insulator on the channel with PET-MAD, 10 runs (291 atoms): 1,271 to 1,626 s each on 16 vCPUs (AMD EPYC).", "r²SCAN relaxation of the stack in our DFT code, 10 runs (381 atoms): 532 to 1,026 s each on 16 vCPUs (AMD EPYC, Intel Xeon)."]}